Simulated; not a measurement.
{"formula": "BaSrMnWO6", "space_group": "F-43m", "property": "surface energy and band edges", "of": {"face": "(1 0 0)", "terminations": ["O, with BaSr at 0.12 Å beneath it as cut", "MnWO4, with O at 1.92 Å beneath it as cut"]}, "method": {"name": "r²SCAN+U (U = 1.7 eV on Mn and 3 eV on W) on a slab, with HSE06 for the band edges that are marked so", "program": "dft", "known_error": "Magnets with a gap are untested, and on ten faces of other crystals ionisation energies were on average 0.8 eV too low in r²SCAN and 0.4 eV off in HSE06, and up to 1.7 and 1.1 too low. No slab in those tests had a U."}, "notes": ["The slab was started in the crystal's magnetic order, and no other was tried at the face.", "The band edges are the crystal's own, and leave out the face's states in the gap, which either side may hold.", "The moments are sizes, for each element's outermost atoms, however deep those lie. Each is within a sphere whose radius is about 0.4 of its atom's shortest bond, so a change in that bond at the face changes the value by that alone.", "The cut breaks 12.1 Ba–O (2.88 Å), 12.1 Sr–O (2.88 Å), 3.0 Mn–O (2.15 Å) and 3.0 W–O (1.92 Å) bonds per nm², for the two new faces together.", "The slab's two sides differ, so its energy and stress are their means, and any pair of numbers is in the order of the terminations.", "With a U, the d or f electrons at a face may have several states, and no other was sought.", "The slab is bare and stoichiometric. A learned potential (PET-OMat) chose its cut and starting positions, from which r²SCAN+U relaxed it, with its middle held. A reconstruction may have been missed.", "The values leave out spin–orbit coupling.", "The remaining notes are on the crystal's structure and ground state.", "In our tests on oxides of divalent Mn or Ni, the gap in r²SCAN with a U was mostly too narrow, by up to 1.8 eV.", "r²SCAN+U can choose the wrong magnetic order, or give one to a crystal that really has none."], "caution": "Some of these results are doubtful; see the notes after them.", "values": {"mean_surface_energy_J_per_m2": 1.14, "ionisation_energy_eV": [3.24, 5.09], "electron_affinity_eV": [1.06, 2.91], "ionisation_energy_hse06_eV": [3.85, 5.74], "electron_affinity_hse06_eV": [0.82, 2.7], "filled_surface_states_above_valence_top_eV": 0.57, "mean_tensile_surface_stress_averaged_over_directions_N_per_m": 1.5, "outer_atoms_move_out_from_slab_middle_A": [{"O": 0.01}, {"Mn": 0.02, "O": -0.05, "W": -0.22}], "moment_within_spheres_of_topmost_atoms_μB": [{"Mn": 4.11}, {"Mn": 4.21}], "their_moment_within_spheres_in_the_crystal_μB": [{"Mn": 4.2}, {"Mn": 4.2}]}, "structure": {"cell": {"a": 8.142}, "sites": [["Ba", "4a", 0, 0, 0], ["Sr", "4b", 0.5, 0.5, 0.5], ["Mn", "4c", 0.25, 0.25, 0.25], ["W", "4d", 0.75, 0.75, 0.75], ["O", "24g", 0.5141, 0.25, 0.25]], "relaxed_in": "r²SCAN+U (U = 1.7 eV on Mn and 3 eV on W)", "starting_structure": "a calculated one from the Materials Project", "slab": {"atoms": 100, "thickness_A": 20.4, "surface_cell": {"a": 5.76, "b": 11.51, "gamma": 90.0}}}, "ground_state": {"method": "r²SCAN+U", "program": "dft", "energy_above_hull_meV_per_atom": 19, "magnetic_order": "antiferromagnetic"}, "notes_on_the_results": {"notes": ["The surface stress isn't converged with thickness: a thinner slab gives 1.7 N/m."]}, "run_times": {"this_property": ["The learned potential PET-OMat, first guess at the structure, which DFT may not use (20 atoms): 14 s on 4 vCPUs (AMD EPYC).", "The learned potential PET-OMat, screening and relaxations of candidate slabs, 4 runs: from 2.3 min (at most 96 atoms, 1 face) to 5.8 min (at most 200 atoms, 2 faces) on 16 vCPUs, summing to 14 min.", "r²SCAN+U relaxation in a fixed cell, 6 runs (spin-polarised, cell with vacuum): from 67 s (60 atoms, 6 k-points, 5 steps) to 4.4 min (120 atoms, 4 k-points, 10 steps) on 16 vCPUs (AMD EPYC), summing to 19 min.", "r²SCAN+U single point, 14 runs (spin-polarised): from 34 s (60 atoms, 6 k-points, cell with vacuum) to 17 min (120 atoms, 60 k-points, cell with vacuum) on 16 vCPUs (AMD EPYC), summing to 52 min.", "r²SCAN+U single point, 2 runs (20 atoms, spin-polarised): 50 s (48 k-points) and 52 s (81 k-points) on 4 vCPUs (AMD EPYC).", "r²SCAN+U single point with band energies, 3 runs (spin-polarised, cell with vacuum): from 6.0 min (100 atoms, 8 k-points, bands at 18 k-points) to 8.4 min (120 atoms, 9 k-points, bands at 14 k-points) on 16 vCPUs (AMD EPYC), summing to 22 min.", "r²SCAN+U single point with band energies (20 atoms, 32 k-points, bands at 1 k-point, spin-polarised): 16 s on 4 vCPUs (AMD EPYC).", "HSE06 single point (20 atoms, 32 k-points, spin-polarised): 78 s on 16 vCPUs (AMD EPYC).", "HSE06 single point, 3 runs (spin-polarised, cell with vacuum): from 5.2 min (60 atoms, 6 k-points) to 8.5 min (80 atoms, 6 k-points) on 16 vCPUs (AMD EPYC), summing to 19 min.", "Together these used 34 vCPU-hours.", "These runs were for 3 cuts of its faces together."]}}